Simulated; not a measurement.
{"formula": "Y7Pd3", "space_group": "P6_3mc", "property": "magnetic ground state among collinear orders", "method": {"name": "r²SCAN", "program": "dft", "known_error": "On metals with no moment on V to Ni or in an f shell in our tests, it told rightly whether a magnet has a net moment or is an antiferromagnet in 4 of 7, gave moments to 7 of 18 that have no magnetic order, and made weak magnets' moments several times too large. Its competing phases and elements may have used any of our builds. Put on one zero, their energies agreed within 0.13 meV per atom in nine of ten, but about one magnetic run in fifty ended in another state."}, "notes": ["The moments are spins alone, and a site's is that within a sphere whose radius is about 0.4 of its atom's shortest bond.", "A label such as Y1 counts that element's sites, in the structure's order.", "The polarisation is averaged over about 0.1 eV.", "r²SCAN can give a metal moments that are too large, or that the real one lacks, and can choose the wrong order."], "caution": "Some of these results are doubtful; see the notes after them.", "values": {"magnetic_order": "ferromagnetic", "kind_of_order_is_decided_in_this_method": true, "net_moment_μB_per_formula_unit": 2.59, "magnetisation_T": 0.11, "site_moments_μB": {"Y1": 0.23, "Y2": 0.08, "Y3": 0.13, "Pd": 0.04}, "spin_polarisation_at_fermi_level_percent": 25, "list_of_orders": [{"order": "parallel spins", "energy_meV_per_magnetic_atom": 0}, {"order": "spins opposed in none of the Y1–Y1 pairs at 6.33 Å and 1/3 at 6.56 Å", "energy_meV_per_magnetic_atom": 10.6}, {"order": "spins opposed in all of the Y1–Y1 pairs at 6.33 Å (0.2 μB on only half of the Y)", "energy_meV_per_magnetic_atom": 16.4}, {"order": "spins opposed in none of the Y1–Y1 pairs at 6.33 Å and 2/3 at 6.56 Å", "energy_meV_per_magnetic_atom": 20}]}, "structure": {"cell": {"a": 9.951, "c": 6.33}, "sites": [["Y", "2b", "1/3", "2/3", 0], ["Y", "6c", 0.1255, 0.8745, 0.1816], ["Y", "6c", 0.46, 0.54, 0.5015], ["Pd", "6c", 0.1901, 0.8099, 0.7597]], "relaxed_in": "r²SCAN", "starting_structure": "a calculated one from the Open Quantum Materials Database"}, "ground_state": {"method": "r²SCAN", "program": "dft", "energy_above_hull_meV_per_atom": 6}, "notes_on_the_results": {"notes": ["By their coarse meshes of k-points, the list's energies can be several meV off.", "This is the lowest state found from six collinear starts. The list's distances and energies, per magnetic atom, are from rougher runs with fewer k-points, on the structure relaxed from parallel spins. With the two compared states relaxed and with the full k-points, the best other state lies 9.6 meV per magnetic atom higher. Most of the moment lies outside the spheres of the atoms that count as magnetic, so these energies aren't couplings between those atoms' spins. The list leaves out further states, from +27 up. The atoms that count as magnetic here are 4/7 of the Y."]}}